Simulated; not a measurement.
{"formula": "SrPt2GaGe", "space_group": "P4/nmm", "property": "plasma frequency and Fermi velocity", "method": {"name": "r²SCAN", "program": "The DFT code and BoltzTraP2 26.3.1", "known_error": "In our tests on 28 metals, its plasma frequencies missed the measured ones by 13% in the median and were mostly too high, most of all in the magnets Fe and FeSn, at 1.7 and 2.6 times the measured."}, "notes": ["BoltzTraP2 interpolated the bands from 660 irreducible k-points. The sums over the Fermi surface are at 300 K, without spin–orbit coupling. The plasma frequency is Drude's, unscreened. All electrons are taken to have one mean free path λ, which isn't calculated. Correlations that make electrons heavier are left out."], "caution": "The crystal's structure or ground state is in some doubt; see the notes after the results.", "structure": {"origin_choice": 2, "cell": {"a": 4.453, "c": 9.971}, "sites": [["Sr", "2c", 0.25, 0.25, 0.2497], ["Pt", "2a", 0.75, 0.25, 0], ["Pt", "2c", 0.25, 0.25, 0.6212], ["Ga", "2c", 0.25, 0.25, 0.8763], ["Ge", "2b", 0.75, 0.25, 0.5]], "relaxed_in": "r²SCAN", "starting_structure": "a calculated one from the Open Quantum Materials Database"}, "values": {"plasma_frequency_eV": 4.62, "rms_fermi_velocity_1e5_m_per_s": 6.2, "resistivity_times_mean_free_path_1e-16_ohm_m2": 15.3, "lowest_plasma_frequency_eV": 2.8, "highest_plasma_frequency_eV": 5.3, "resistivity_times_mean_free_path_along_best_axis_1e-16_ohm_m2": 11.8, "resistivity_times_mean_free_path_along_worst_axis_1e-16_ohm_m2": 37.3}, "ground_state": {"method": "r²SCAN", "program": "dft", "energy_above_hull_meV_per_atom": 15, "magnetic_order": "none"}, "notes_on_the_results": {"notes": ["The plasma frequency is 5.30 eV in the ab plane and 2.80 along c, with a root mean square of 4.62. On their own k-mesh, these sums have 0.42 states per eV and atom at the Fermi level.", "The resistivity times λ is 11.8 × 10⁻¹⁶ Ω m² in the ab plane and 37.3 along c, with a harmonic mean of 15.3.", "The remaining notes are on the crystal's structure and ground state.", "Another structure of this formula, one from OQMD in space group P4/nmm too but with its atoms arranged differently, lies 15 meV per atom below the crystal."]}, "run_times": {"this_property": ["r²SCAN single point with band energies (10 atoms, 256 k-points, bands at 50 k-points): 16 s on 4 vCPUs (AMD EPYC).", "r²SCAN single point with band energies, 6 runs (10 atoms, 256 k-points): from 7 s (bands at 270 k-points) to 31 s (bands at 660 k-points) on 16 vCPUs, summing to 82 s.", "BoltzTraP2, band interpolation and Boltzmann transport, 4 runs (10 atoms, 8 bands): from 5 s (50 irreducible k-points) to 9 s (660 irreducible k-points) on 4 vCPUs (AMD EPYC), summing to 25 s.", "Together these used 25 vCPU-minutes."]}}